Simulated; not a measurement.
{"formula": "Pd3B", "space_group": "Pnma", "property": "lattice thermal conductivity", "of": {"temperature_K": 600}, "method": {"name": "the phonons' Boltzmann equation with three-phonon, four-phonon and isotope scattering but none by electrons, and wave-like tunnelling between branches, on forces from r²SCAN", "program": "The DFT code, phono3py 4.13 and FourPhonon 1.3, with our own scripts for the force constants", "known_error": "In our tests near 300 K, some in PBEsol, crystals that were too anharmonic for this method or had imaginary modes came out at 0.3 to 4 times the measured value."}, "notes": ["In r²SCAN the crystal has no gap, or one of under 0.1 eV. Heat that electrons carry, which is most of a good metal's, is left out, and so is their scattering of phonons. In our test, InAs, InSb and black phosphorus, whose calculated gaps are under 0.1 eV, came within 13% of their measured conductivities. Cu, TiC and θ-TaN came within 15% of the lattice's part in published calculations that have that scattering, but W was 4 times as high. Al was about 2 to 3.5 times as high as published even without it. TiN, HfN, TaC and NbC, which were checked for their high values, were 4 to 9 times as high as published lattice parts.", "The supercells' electrons are smeared by 0.2 eV, which weakens any anomaly that comes from the Fermi surface.", "Wavevectors q are in the reciprocal axes of the conventional cell."], "caution": "Some of these results are doubtful; see the notes after them.", "values": {"conductivity_W_per_m_K": null}, "structure": {"cell": {"a": 5.483, "b": 7.629, "c": 4.862}, "sites": [["Pd", "4c", 0.0387, 0.25, 0.1587], ["Pd", "8d", 0.1791, 0.0718, 0.6762], ["B", "4c", 0.3886, 0.25, 0.9349]], "relaxed_in": "r²SCAN", "starting_structure": "a measured one from the Crystallography Open Database"}, "ground_state": {"method": "r²SCAN", "program": "dft", "energy_above_hull_meV_per_atom": 0, "magnetic_order": "none"}, "notes_on_the_results": {"notes": ["The conductivity isn't settled, since at 600 K the calculated widths of its phonons are on average 9.3% of their frequencies, and we trust this perturbation theory only up to 8%. The fitted force constants give no imaginary phonon.", "The solution itself came to 1.77 W/(m K), as a mean over directions. That and the figures below may be far off, and count as no values. In our tests, crystals that were too anharmonic mostly came out at 0.4 to 0.9 times their measured conductivities, but CuI at 4 times. The force constants were fitted to the forces in 86 randomly displaced supercells, without the long-range forces of Born charges, which need a gap.", "By direction, the solution came to 2.08 W/(m K) along a, 1.51 along b and 1.73 along c.", "The heat capacity is 3.17 MJ/(m³ K). In displacements as large as classical thermal motion's, the cubic forces are 29% of the harmonic ones. The strongest bonds set that figure, which says little of a loosely held atom. Over all the modes, most of which carry little heat, the phonons' widths are on average 9.3% of their frequencies. Four-phonon collisions make 13% of the scattering of those that carry the heat.", "Half of the heat is carried by phonons below 63 cm⁻¹, and nine tenths below 153, in a spectrum that reaches 542 and whose widest gap runs from 232 to 326. Half is carried by free paths of over 4.8 nm, in modes that hold 1.5% of the heat capacity. Half is carried by phonons that are faster than 2.1 km/s, and half by those that live longer than 2.0 ps. These medians follow whichever modes still carry the heat, so more scattering can raise them.", "By frequency, in steps of 20 cm⁻¹ from zero, the shares of the heat are 5, 22, 21, 15, 9, 6, 7, 7 and 3%, with 4% above 180. By branch, counted from the lowest at each wavevector, the first 6 carry 17, 19, 24, 4, 4 and 3%, and the other 42 together 31%.", "These are the 8 modes with the largest shares of the heat on this mesh of 405 wavevectors, each with its number of equivalent wavevectors, its frequency, speed and lifetime, and their joint share: branch 3 at q = (0, 0, 1/9), ×2, 38 cm⁻¹, 4.9 km/s, 12 ps, 3.6%; branch 3 at q = (1/9, 0, 0), ×2, 36 cm⁻¹, 5.2 km/s, 12 ps, 3.6%; branch 3 at q = (1/9, 0, 1/9), ×4, 52 cm⁻¹, 4.8 km/s, 6.5 ps, 3.3%; branch 3 at q = (0, 1/5, 0), ×2, 41 cm⁻¹, 4.6 km/s, 7.8 ps, 2.6%; branch 3 at q = (1/9, 1/5, 1/9), ×8, 63 cm⁻¹, 4.3 km/s, 3.2 ps, 2.5%; branch 3 at q = (1/9, 1/5, 0), ×4, 52 cm⁻¹, 4.4 km/s, 5.0 ps, 2.4%; branch 3 at q = (0, 1/5, 1/9), ×4, 53 cm⁻¹, 4.4 km/s, 4.0 ps, 1.9%; branch 2 at q = (0, 0, 1/9), ×2, 19 cm⁻¹, 2.5 km/s, 17 ps, 1.4%. The modes nearest Γ also stand for the longer waves that the mesh misses, so their shares, and those of the lowest frequencies, depend on the mesh.", "It would be 13% higher without four-phonon scattering, the same with one isotope of each element, and 1% lower by relaxation times, which treat every collision as resisting the flow. Tunnelling between modes gives 22% of it, or 0.40 W/(m K), which is left out of the shares of the heat above. Tunnelling isn't calculated again for any figure in grains, with one isotope or without four-phonon scattering. Our own correction for the longest sound waves, which phono3py's mesh samples poorly, gives 10% of the conductivity. In grains of 100 nm, whose walls scatter every phonon, it is 1.61 W/(m K), or 91% as much.", "At 600 K its phonons are strongly damped. Heat then also shifts their frequencies, which is left out, and can change the value by a third or more.", "A separate calculation of its harmonic spectrum, by frozen waves, found no imaginary mode at its own wavevectors."]}, "run_times": {"this_property": ["Drawing of randomly displaced supercells: 2 s on 4 vCPUs (AMD EPYC).", "r²SCAN single point, 90 runs: from 30 s (48 atoms, 36 k-points) to 3.9 min (80 atoms, 48 k-points) on 16 vCPUs, summing to 96 min.", "phono3py and FourPhonon, phonon Boltzmann transport with three-phonon scattering and randomly sampled four-phonon processes, after a fit of force constants to given forces (16 atoms, 405 three-phonon q-points): 4.9 min on 16 vCPUs (AMD EPYC).", "Together these used 27 vCPU-hours."]}}